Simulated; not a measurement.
{"formula": "Pd5Si", "space_group": "Cmcm", "property": "relaxed structure and formation energy", "method": {"name": "r²SCAN", "program": "dft", "known_error": "On alloys and other crystals with few anions or none in our tests, it missed measured formation enthalpies by 0.05 eV per atom and volumes by 1.5% on average. Its competing phases and elements may have used any of our builds. Put on one zero, their energies agreed within 0.13 meV per atom in nine of ten, but about one magnetic run in fifty ended in another state."}, "notes": ["A learned potential took the relaxation's first steps, and DFT finished it. No distortion of lower symmetry was looked for, except any that an order of spins or orbitals brings, so the crystal may be unstable against one.", "The hull is built from a list of measured and predicted phases of these elements, in the same method. Most of those were relaxed by a learned potential and then loosely by DFT, which in a few left the potential's cell as it was.", "In our tests the cohesive energies of 22 transition metals missed by 0.4 eV per atom on average, and a compound carries its elements' errors in proportion.", "The states at the Fermi level are averaged over about 0.1 eV.", "A label such as Pd1 counts that element's sites, in the structure's order.", "The formation energy is relative to fcc Pd (ferromagnetic in r²SCAN, unlike the real metal; the moments lower that metal by about 10 meV per Pd atom) and diamond Si."], "values": {"formation_energy_eV_per_atom": -0.342, "energy_above_hull_meV_per_atom": 72, "cohesive_energy_eV_per_atom": 4.54, "band_gap_eV": 0.0, "states_at_fermi_level_per_eV_per_atom": 0.58, "unenhanced_sommerfeld_coefficient_mJ_per_K2_per_mol_of_atoms": 1.36, "density_g_per_cm3": 10.62, "volume_Å3_per_atom": 14.6, "magnetic_order": "none", "dimensions_of_bonding": 3, "is_polar": false, "nearest_neighbours_Å": {"Pd–Si": 2.45, "Pd–Pd": 2.64}, "neighbours": {"Pd1": "12 Pd at 2.64 to 2.96 Å [cuboctahedron]", "Pd2": "2 Si at 2.45 Å (73° apart) and 11 Pd at 2.84 to 2.96 Å", "Pd3": "11 Pd at 2.64 to 2.91 Å", "Pd4": "3 Si (1 at 2.47 and 2 at 2.48 Å) and 10 Pd at 2.71 to 2.97 Å", "Si": "8 Pd (2 at 2.45, 2 at 2.47 and 4 at 2.48 Å) and 2 Si at 2.91 Å"}, "lowest_mixture_of_other_formulas": [{"formula": "Pd9Si2", "space_group": "Pnma", "share_of_atoms": 0.917, "formation_energy_eV_per_atom": -0.451, "structure_is_from": "the Materials Project"}, {"formula": "Pd", "share_of_atoms": 0.083}], "energy_above_that_mixture_meV_per_atom": 72}, "measured": ["Measured on Pd5Si (monoclinic, P21): density 10.76 g/cm³ (calculated from X-ray cell)."], "structure": {"cell": {"a": 2.911, "b": 15.833, "c": 7.603}, "sites": [["Pd", "4a", 0, 0, 0], ["Pd", "4c", 0, 0.3901, 0.25], ["Pd", "4c", 0, 0.5697, 0.25], ["Pd", "8f", 0, 0.1797, 0.0549], ["Si", "4c", 0, 0.7655, 0.25]], "relaxed_in": "r²SCAN", "before_relaxation": {"source": "a calculated one from the Alexandria database", "space_group": "Cmcm", "cell": {"a": 2.917, "b": 16.095, "c": 7.673}, "sites": [["Pd", "4a", 0, 0, 0], ["Pd", "4c", 0, 0.391, 0.25], ["Pd", "4c", 0, 0.5703, 0.25], ["Pd", "8f", 0, 0.1799, 0.0545], ["Si", "4c", 0, 0.7664, 0.25]]}}, "notes_on_the_results": {"notes": ["Another structure of this formula, one built by analogy with a form of Pd₅Ge, in space group C2/m, lies 62 meV per atom below the crystal. That structure has a formation energy of −0.404 eV per atom and 14.5 Å³ per atom, and is listed with 12 atoms in its primitive cell. On its own mesh of k-points, that structure's gap is zero in r²SCAN.", "No lower state came from starting with parallel or opposed spins."]}, "run_times": {"relaxation_and_ground_state": ["The learned potential PET-MAD, first guess at the structure, which DFT may not use (12 atoms): 16 s on 4 vCPUs (AMD EPYC).", "r²SCAN single point, 6 runs (12 atoms): from 6 s (192 k-points, light settings) to 36 s (192 k-points, spin-polarised, light settings) on 4 vCPUs, summing to 1.9 min.", "r²SCAN single point, 5 runs: from 9 s (12 atoms, 648 k-points) to 76 s (24 atoms, 96 k-points, spin-polarised, light settings) on 16 vCPUs, summing to 2.2 min.", "r²SCAN relaxation, 2 runs (12 atoms): 8 s (240 k-points, 5 steps) and 11 s (648 k-points, 4 steps) on 16 vCPUs (AMD EPYC).", "r²SCAN single point with band energies (12 atoms, 270 k-points, bands at 236 k-points): 12 s on 16 vCPUs (AMD EPYC).", "Together these used 52 vCPU-minutes."]}}